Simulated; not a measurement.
{"formula": "SrPtGa2Ge", "space_group": "Imm2", "property": "plasma frequency and Fermi velocity", "method": {"name": "r²SCAN", "program": "The DFT code and BoltzTraP2 26.3.1", "known_error": "In our tests on 28 metals, its plasma frequencies missed the measured ones by 13% in the median and were mostly too high, most of all in the magnets Fe and FeSn, at 1.7 and 2.6 times the measured."}, "notes": ["BoltzTraP2 interpolated the bands from 331 irreducible k-points. The sums over the Fermi surface are at 300 K, without spin–orbit coupling. The plasma frequency is Drude's, unscreened. All electrons are taken to have one mean free path λ, which isn't calculated. Correlations that make electrons heavier are left out."], "values": {"plasma_frequency_eV": 4.94, "rms_fermi_velocity_1e5_m_per_s": 7.64, "resistivity_times_mean_free_path_1e-16_ohm_m2": 16.0, "lowest_plasma_frequency_eV": 4.23, "highest_plasma_frequency_eV": 5.38, "resistivity_times_mean_free_path_along_best_axis_1e-16_ohm_m2": 14.1, "resistivity_times_mean_free_path_along_worst_axis_1e-16_ohm_m2": 20.2}, "structure": {"cell": {"a": 4.242, "b": 4.345, "c": 10.839}, "sites": [["Sr", "2a", 0, 0, 0], ["Pt", "2b", 0, 0.5, 0.2531], ["Ga", "2a", 0, 0, 0.6212], ["Ga", "2b", 0, 0.5, 0.7477], ["Ge", "2a", 0, 0, 0.3816]], "relaxed_in": "r²SCAN", "starting_structure": "a calculated one from the Alexandria database"}, "ground_state": {"method": "r²SCAN", "program": "dft", "energy_above_hull_meV_per_atom": 81, "magnetic_order": "none"}, "notes_on_the_results": {"notes": ["The plasma frequency is 5.38 eV along a, 5.15 along b and 4.23 along c, with a root mean square of 4.94. On their own k-mesh, these sums have 0.32 states per eV and atom at the Fermi level.", "The resistivity times λ is 14.1 × 10⁻¹⁶ Ω m² along a, 15.0 along b and 20.2 along c, with a harmonic mean of 16.0."]}, "run_times": {"this_property": ["r²SCAN single point with band energies, 3 runs (5 atoms, 480 k-points): from 21 s (bands at 152 k-points) to 42 s (bands at 320 k-points) on 4 vCPUs (AMD EPYC), summing to 95 s.", "BoltzTraP2, band interpolation and Boltzmann transport, 2 runs (5 atoms, 3 bands): 6 s (152 irreducible k-points) and 7 s (331 irreducible k-points) on 4 vCPUs (AMD EPYC).", "Together these used 7.2 vCPU-minutes."]}}